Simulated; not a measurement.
{"formula": "TlAgZn2Cl6", "space_group": "C2/c", "property": "orbital make-up of the electronic states", "method": {"name": "r²SCAN+rVV10, with Löwdin's projections of the states", "program": "our DFT code", "known_error": "In our tests on 61 crystals, our DFT code and VASP agreed within 0.05 eV on a centre and 1 point on a share nine times in ten, but another choice of orbitals often changes a share by 10 to 60% of itself, and typically moves a centre by 0.1 eV, or by 0.3 for an early metal's d and 0.7 for a metal's p."}, "notes": ["Our DFT code projects the states on free atoms' orbitals, made orthogonal by Löwdin's method, and our own script averages over energy, so counts and shares are approximate.", "A shell's centre is the mean energy of the middle 80% of its filled states, over all its element's atoms, and its marks are the means around their 10% and 90% points. Its count includes its share of the bonds, so a formally empty shell has one too.", "In our tests against measurement (in arXiv:1505.05245 and arXiv:2007.11150), r²SCAN put the d states of Zn and Cd 1.6 to 3.2 eV too high.", "Energies are from the valence-band top, and states are counted down to −12 eV, or −17 for Tl 6s, Tl 6p, Zn 3d and Cl 3p. A shell may have gaps between its marks, so its centre is a mean and needn't be a level. Weight in a distant band can pull a mark far out, and the centre too.", "The shares of the highest filled and the lowest empty state are means over any states that are degenerate with them. Those within 0.3 eV can differ, since a flatter band nearby can outweigh that state.", "These states are calculated without spin–orbit coupling, which would split Tl 6p.", "The remaining notes are on the crystal's structure and ground state.", "r²SCAN+rVV10 puts Cu's and Ag's filled d levels too high, so such a compound's gap is typically 1 to 2 eV too narrow, and can close."], "caution": "Some of these results are doubtful; see the notes after them.", "structure": {"cell": {"a": 12.748, "b": 13.588, "c": 6.247, "beta": 97.7}, "sites": [["Tl", "4e", 0, 0.1011, 0.25], ["Ag", "4e", 0, 0.7162, 0.25], ["Zn", "8f", 0.195, 0.4205, 0.2594], ["Cl", "8f", 0.1181, 0.286, 0.1044], ["Cl", "8f", 0.1298, 0.0972, 0.7191], ["Cl", "8f", 0.1414, 0.4326, 0.598]], "relaxed_in": "r²SCAN+rVV10", "starting_structure": "a calculated one from the Alexandria database"}, "values": {"filled_shells": {"Tl 6s": {"electrons_per_atom": 2.0, "centre_eV": -3.09, "lower_mark_eV": -5.1, "upper_mark_eV": -0.6}, "Tl 6p": {"electrons_per_atom": 0.8, "centre_eV": null, "lower_mark_eV": null, "upper_mark_eV": -1.7}, "Ag 4d": {"electrons_per_atom": 9.9, "centre_eV": -1.7, "lower_mark_eV": -3.2, "upper_mark_eV": -0.5}, "Zn 3d": {"electrons_per_atom": 10.0, "centre_eV": -5.96, "lower_mark_eV": -6.3, "upper_mark_eV": -4.5}, "Cl 3p": {"electrons_per_atom": 5.6, "centre_eV": -2.54, "lower_mark_eV": -5.0, "upper_mark_eV": -1.0}}, "shares_within_0.3_eV_of_the_valence_band_top_percent": {"Ag 4d": 46, "Cl 3p": 45, "Tl 6s": 3, "Zn 3d": 1, "the rest": 5}, "shares_within_0.3_eV_of_the_conduction_band_bottom_percent": {"Tl 6p": 14, "Cl 3p": 12, "Tl 6s": 1, "Ag 4d": 1, "the rest": 72}, "shares_of_the_highest_filled_state_percent": {"Cl 3p": 49, "Ag 4d": 42, "Tl 6s": 5, "Zn 3d": 1, "the rest": 3}, "shares_of_the_lowest_empty_state_percent": {"Cl 3p": 13, "Tl 6s": 2, "Tl 6p": 1, "Ag 4d": 1, "the rest": 82}}, "ground_state": {"method": "r²SCAN+rVV10", "program": "our DFT code", "energy_above_hull_meV_per_atom": 41, "magnetic_order": "none"}, "notes_on_the_results": {"notes": ["Part of Tl 6p lies far down, among the s bands, which pull its lower mark down to −14.8 eV, and can pull its centre too, which comes out at −5.50 eV, so neither is given as a value.", "The rest of the states lies in shells that aren't named, such as most elements' outer s, or in no orbital, as between the atoms. At the conduction-band bottom it is so large that the named shells are a poor description. Most metals' empty p shells aren't projected on, so their neighbours' counts and shares take in part of that weight.", "The remaining notes are on the crystal's structure and ground state.", "The crystal's relaxation moved far from the starting structure."]}, "run_times": {"this_property": ["Our DFT code, r²SCAN+rVV10 single point with density of states (20 atoms, 36 k-points, 324-point k-mesh for the density of states): 91 s on 16 vCPUs (Intel Xeon)."]}}